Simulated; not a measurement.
{"formula": "Sr2ZrSnO6", "space_group": "P2_1/c", "property": "lattice thermal conductivity", "of": {"temperature_K": 600}, "method": {"name": "the phonons' Boltzmann equation with three-phonon, four-phonon and isotope scattering, and wave-like tunnelling between branches, on forces from r²SCAN", "program": "The DFT code, phono3py 4.13 and FourPhonon 1.3, with our own scripts for the force constants", "known_error": "In our test of r²SCAN near 300 K on 7 crystals with such strongly damped phonons, it was typically a factor of 1.4 from the measured value, and mostly too low."}, "notes": ["The crystal is taken as perfectly ordered, and any mixing of its elements on one kind of site, as in a solid solution, would usually lower the conductivity, and greatly if their masses differ widely.", "The conductivity is a mean over directions, for the perfect lattice as it is at 0 K, whether or not that survives to this temperature.", "The force constants were fitted to the forces in 70 randomly displaced supercells, with Born charges found by perturbation theory with r²SCAN.", "The strongest bonds set the cubic forces' share, which says little of a loosely held atom.", "The carriers' medians are weighted by the heat that each mode carries, and that of the free path needn't be the product of the other two. These medians follow whichever modes still carry the heat, so more scattering can raise them.", "Branches are counted from the lowest at each wavevector.", "The phonons' mesh has 405 wavevectors, and a listed mode's share of the heat is that of all its equivalent wavevectors together. The modes nearest Γ also stand for the longer waves that the mesh misses, so their shares, and those of the lowest frequencies, depend on the mesh. The four-phonon rates are sampled at random, so the lifetime and share of a mode that is scattered mostly that way can be far off.", "Tunnelling between branches is in the conductivity, and is left out of the shares of the heat and of the medians.", "An element's sites are numbered in the order in which the structure lists them.", "Wavevectors q are in the reciprocal axes of the conventional cell.", "The values leave out spin–orbit coupling.", "The remaining notes are on the crystal's structure and ground state.", "The gap in r²SCAN is typically 20 to 30% too narrow, by our tests."], "caution": "Some of these results are doubtful; see the notes after them.", "values": {"conductivity_W_per_m_K": 2.5, "conductivity_by_axis_W_per_m_K": {"a": 2.4, "b": 2.5, "c": 2.5}, "isotopically_pure_conductivity_W_per_m_K": 2.5, "conductivity_in_100_nm_grains_W_per_m_K": 2.1, "frequency_below_which_heat_is_carried_in_100_nm_grains_cm-1": {"50%": 73, "90%": 342}, "percent_of_heat_by_the_lowest_three_branches_in_100_nm_grains": 56, "lattice_thermal_diffusivity_mm2_per_s": 0.86, "isochoric_heat_capacity_MJ_per_m3_K": 2.87, "heat_carriers": {"median_free_path_nm": 14, "median_speed_km_per_s": 3.2, "median_lifetime_ps": 4.1, "percent_of_heat_capacity_that_carries_half_the_heat": 0.42}, "frequency_below_which_heat_is_carried_cm-1": {"50%": 66, "90%": 320}, "percent_of_heat_by_frequency_cm-1": {"0 to 50": 34, "50 to 100": 33, "100 to 150": 6, "150 to 200": 9, "200 to 250": 4, "250 to 300": 2, "300 to 350": 4, "350 to 400": 3, "over 400": 5}, "percent_of_heat_by_branch": {"1": 21, "2": 22, "3": 22, "4": 1, "5": 2, "6": 0, "7 to 60": 32}, "modes_that_carry_the_most_heat": [{"branch": 3, "at": "q = (0, 1/9, 0)", "equivalent_wavevectors": 2, "frequency_cm-1": 43, "speed_km_per_s": 6.4, "lifetime_ps": 13, "percent_of_heat": 3.8}, {"branch": 3, "at": "q = (1/9, 0, 0)", "equivalent_wavevectors": 2, "frequency_cm-1": 54, "speed_km_per_s": 6.5, "lifetime_ps": 10, "percent_of_heat": 3.7}, {"branch": 3, "at": "q = (1/9, 0, −1/5)", "equivalent_wavevectors": 2, "frequency_cm-1": 50, "speed_km_per_s": 6.5, "lifetime_ps": 10, "percent_of_heat": 3.5}, {"branch": 2, "at": "q = (0, 1/9, 0)", "equivalent_wavevectors": 2, "frequency_cm-1": 25, "speed_km_per_s": 3.9, "lifetime_ps": 29, "percent_of_heat": 3.1}, {"branch": 3, "at": "q = (0, 1/9, 1/5)", "equivalent_wavevectors": 4, "frequency_cm-1": 70, "speed_km_per_s": 6.3, "lifetime_ps": 5.7, "percent_of_heat": 3.1}, {"branch": 1, "at": "q = (0, 0, 1/5)", "equivalent_wavevectors": 2, "frequency_cm-1": 31, "speed_km_per_s": 3.7, "lifetime_ps": 22, "percent_of_heat": 2.5}, {"branch": 3, "at": "q = (0, 0, 1/5)", "equivalent_wavevectors": 2, "frequency_cm-1": 56, "speed_km_per_s": 6.6, "lifetime_ps": 6.5, "percent_of_heat": 2.3}, {"branch": 1, "at": "q = (1/9, 1/9, 0)", "equivalent_wavevectors": 4, "frequency_cm-1": 36, "speed_km_per_s": 3.4, "lifetime_ps": 15, "percent_of_heat": 2.2}], "heat_capacity_weighted_anharmonic_linewidth_percent_of_frequency": 5.7, "cubic_forces_at_classical_thermal_displacements_percent_of_harmonic": 20, "four_phonon_percent_of_heat_carrying_phonons_scattering": 15, "tunnelling_percent_of_conductivity": 28}, "structure": {"cell": {"a": 5.761, "b": 5.783, "c": 9.977, "beta": 125.22}, "sites": [["Sr", "4e", 0.2561, 0.026, 0.7504], ["Zr", "2a", 0, 0, 0], ["Sn", "2d", 0.5, 0, 0.5], ["O", "4e", 0.1842, 0.014, 0.2517], ["O", "4e", 0.256, 0.7172, 0.0357], ["O", "4e", 0.3188, 0.22, 0.0352]], "relaxed_in": "r²SCAN", "starting_structure": "a calculated one from the Alexandria database"}, "ground_state": {"method": "r²SCAN", "program": "dft", "energy_above_hull_meV_per_atom": 0, "magnetic_order": "none"}, "notes_on_the_results": {"notes": ["The conductivity would be 14% higher without four-phonon scattering, and unchanged in the relaxation-time approximation.", "Our own correction for the longest sound waves, which phono3py's mesh samples poorly, gives 12% of the conductivity.", "The grains' walls are taken to scatter every phonon. The conductivity in grains includes 0.70 W/(m K) of tunnelling, which was calculated again with the walls' scattering added to the modes' widths.", "Tunnelling isn't calculated again for the mean values without four-phonon scattering and with one isotope of each element, but is held at 0.70 W/(m K).", "By the fitted force constants, the lowest optical mode at Γ is 91 cm⁻¹, moving the atoms mostly along b, with 69% of its kinetic energy on Sr and 31% on O (15% on O2 and 15% on O3); and the lowest mode of the waves that double the cell, at q = (0, 0, 1/2), is 69 cm⁻¹, moving the atoms mostly along b, with 54% of its kinetic energy on Sr, 18% on Sn, 15% on Zr and 14% on O. A mode can be low because its atoms are heavy, so these shares needn't show which atom is held most loosely.", "At 600 K its phonons are strongly damped. Heat then also shifts their frequencies, which is left out, and can change the value by a third or more.", "A separate calculation of its harmonic spectrum, by frozen waves, found no imaginary mode at its own wavevectors."]}, "run_times": {"this_property": ["Drawing of randomly displaced supercells: 3 s on 4 vCPUs (AMD EPYC).", "r²SCAN single point, 74 runs: from 9 s (60 atoms, 6 k-points) to 42 s (100 atoms, 9 k-points) on 16 vCPUs, summing to 21 min.", "r²SCAN DFPT permittivity and Born charges with their ground state (20 atoms, 36 k-points, further k-points of its own for the field's response): 21 s on 16 vCPUs (AMD EPYC).", "phono3py and FourPhonon, phonon Boltzmann transport with three-phonon scattering and randomly sampled four-phonon processes, after a fit of force constants to given forces (20 atoms, 405 three-phonon q-points): 5.9 min on 16 vCPUs (Intel Xeon).", "Together these used 7.2 vCPU-hours."]}}